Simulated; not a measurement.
{"property": "adsorption energy", "adsorbate": "W(CO)6", "adsorbate_name": "hexacarbonyltungsten", "adsorbate_formula": "C6O6W", "surface": "θ-TaN(0001), with a full layer of NH in the places of the next N", "series": ["Adsorption of compounds of W on θ-TaN(0001), with a full layer of NH in the places of the next N, changing the ligands", "Adsorption of W(CO)6 on NHx-ended nitrides, changing the nitride"], "definition": "The energy of the slab with one adsorbate, less those of the relaxed clean slab and the free adsorbate, so that a negative one means binding. It has no zero-point, thermal or spin–orbit term.", "method": "Plane-wave PAW DFT, with a dipole correction and Gaussian smearing of 0.2 eV, extrapolated to none. r²SCAN+rVV10 relaxed the slabs at a cutoff of 570 eV with a shifted 2×2 mesh, and their energies are single points with a shifted 3×3 mesh. rev-vdW-DF2 and vdW-DF2 each relaxed the lowest structure and its references again, with no search of its own (so a looser form may be lower in it) and with the slab scaled to its own lattice, at 510 eV (570 for vdW-DF2). The free adsorbate is in a box, at Γ with 0.01 eV of smearing, relaxed from a conformer that the learned potential OrbMol chose. The DFT code's cutoffs are the middle of a smooth edge, and its single points have its search for lower electronic states. The slab's runs have no spin, and that with the adsorbate was tested for a magnetic state.", "slab": "The slab was cut from the bulk crystal, with 7 atomic layers, and Ta outermost on both sides. The lowest 3 are held at the bulk's places. Its cell has 48 Ta, 48 N and 12 H, and one adsorbate on one side, which is 1.12 per nm².", "search": "The learned potential PET-MAD with D3 and another learned potential proposed poses from 240 starts and 64 further moves. DFT took a few steps in 10 trials, and went on to relax 4. The search was for the whole molecule, and didn't look for its reactions, whose products may lie much lower. Starts were put in contact, so a barrier may lie between the gas and a structure here.", "known_errors": "This sort of face wasn't checked against measurements. On others r²SCAN+rVV10 mostly bound small adsorbates too strongly, with mean errors of 23% for atoms, radicals and CO on bare metals, 31% for other molecules there and 41% on bare conducting compounds. Against the RPA on its own structures, on Cu, Ru, Mo and TiN, r²SCAN+rVV10 bound molecules more strongly by 0.42 eV on average (44%, in 38 cases), and atoms and radicals by 0.45 eV (12%, in 17). rev-vdW-DF2 did so by 21% and 13%. In 70 random cases, two searches that were at least as thorough as this one differed by over 0.05 eV in five (by up to 1.2 eV, or about 50%), and in a sixth only one of them found a minimum with the molecule whole. So a lower structure is missed in a few per cent or more. In 25 cases, 1.3 to 2 times the area moved the energy by 0.02 eV on average (1%), and 0.19 at most. On ten metallic faces two more held layers moved CO's and O's energies by 0.06 eV on average (2%), and by 0.13 at most.", "notes": ["θ-TaN has the structure of WC, and isn't the usual hexagonal phase, ε. Barrier films are mostly cubic or amorphous. The full, ordered layer is an idealised ending."], "adsorption_energy_eV": {"r²SCAN+rVV10": -0.47, "rev-vdW-DF2": -0.36, "vdW-DF2": -0.43}, "agreement": "The 3 functionals agree on the sign. They span 0.11 eV, or 23% of r²SCAN+rVV10's value.", "in_r²SCAN+rVV10": {"geometry": {"about": "A bond here is a distance within 0.4 Å of the sum of two covalent radii, or 0.3 Å with H.", "binding": "No atom of it is within bonding distance of the surface, and it has no ordinary hydrogen bond.", "pair_that_comes_nearest_to_a_bond_ang": {"adsorbate O to surface H": 2.45}, "height_of_its_lowest_O_over_the_outermost_N_ang": 2.97, "largest_move_in_the_slab_but_for_H_ang": {"N": 0.01}, "shortest_distance_to_its_periodic_images_ang": 6.02}, "parts_of_the_energy_eV": {"straining_the_slab": 0.0, "straining_the_adsorbate": 0.02, "between_its_periodic_images_without_the_slab": -0.02, "joining_the_two_in_those_shapes": -0.47}, "rVV10's_term_within_the_whole_eV": -0.4, "bader_charges_e": {"net_on_the_adsorbate's_atoms": -0.07}, "dipole_of_the_free_adsorbate_debye": 0.0, "work_function_clean_and_covered_eV": [2.97, 3.2], "structure": {"about": "In Å, from the slab's nearest atom, with z along the outward normal.", "cell_ang": [[10.15, 0.0, 0.0], [-5.075, 8.79, 0.0], [0.0, 0.0, 32.0]], "adsorbate": ["W 2.54 -1.48 3.66", "C 1.69 -2.97 2.53", "O 1.20 -3.82 1.96", "C 3.38 -2.93 4.86", "O 3.84 -3.73 5.53", "C 0.88 -1.48 4.85", "O -0.05 -1.48 5.52", "C 4.26 -1.49 2.54", "O 5.25 -1.49 1.96", "C 1.69 0.00 2.53", "O 1.19 0.85 1.96", "C 3.38 -0.04 4.85", "O 3.84 0.76 5.52"], "nearest_atoms_of_the_slab": ["H 0.00 0.00 0.00", "H 0.00 -2.97 0.00", "H 5.12 -2.96 0.00", "H 2.55 -4.44 0.00", "H 5.12 -0.01 0.00", "H 2.55 1.47 0.00", "H 2.55 -1.49 0.01", "H 0.02 -5.87 0.00", "H 0.02 2.90 0.00", "H 7.62 -1.49 0.00", "N 0.01 -2.96 -1.01", "N 0.01 -0.02 -1.01", "N 5.09 -0.02 -1.01", "N 2.55 1.44 -1.01", "N 5.09 -2.96 -1.01", "N 2.55 -4.42 -1.01", "N 0.02 2.90 -1.01", "N 0.02 -5.88 -1.01", "N 7.63 -1.49 -1.01"]}}, "as_the_other_functionals_relaxed_it": {"rev-vdW-DF2": {"lattice_longer_by_percent": 0.3, "distance_from_its_O_to_H_ang": 2.5}, "vdW-DF2": {"lattice_longer_by_percent": 2.7, "distance_from_its_O_to_H_ang": 2.52}}, "orbital_levels_from_the_vacuum_eV": {"about": "An empty level within 1.2 eV of the vacuum is left out.", "r²SCAN+rVV10": {"free_adsorbate": {"highest_filled": -6.6, "lowest_empty": -2.74}}}, "runs_below": "They are those on the slab with its adsorbate, and any that ran out of memory. The references' had like inputs, and are left out with their warnings. The first steps were stopped after six on purpose, which the DFT code can call a failure.", "run_times": ["relaxations with a learned potential, and not DFT (121 atoms): 44 s on one shared H100.", "search for poses with the learned potential PET-MAD-S 1.6.0 and D3 (121 atoms): 1,657 s on 16 vCPUs (AMD EPYC).", "r²SCAN+rVV10 first steps from several poses in the DFT code, 3 runs (121 atoms): 1,170 to 2,712 s each on 8 vCPUs (AMD EPYC, Intel Xeon).", "r²SCAN+rVV10 relaxation, 2 runs (121 atoms): 164 to 266 s each on 8 vCPUs (Intel Xeon).", "r²SCAN+rVV10 single point (121 atoms): 20,151 s on 16 vCPUs (Intel Xeon).", "r²SCAN+rVV10 single point, 3 runs (121 atoms): 962 to 1,288 s each on 8 vCPUs (AMD EPYC).", "run in the DFT code that needed more memory: 1,282 s on 8 vCPUs (AMD EPYC).", "rev-vdW-DF2 relaxation (121 atoms): 940 s on 8 vCPUs (Intel Xeon).", "rev-vdW-DF2 single point (121 atoms): 422 s on 8 vCPUs (Intel Xeon).", "vdW-DF2 relaxation (121 atoms): 1,073 s on 8 vCPUs (AMD EPYC).", "vdW-DF2 single point (121 atoms): 324 s on 8 vCPUs (AMD EPYC)."]}